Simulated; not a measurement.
{"formula": "Bi2S3", "space_group": "C2/m", "property": "band gap", "method": {"name": "HSE06, without phonons or spin–orbit coupling, but for the values that name the coupling", "program": "dft", "known_error": "In our tests on 56 compounds of Tl, Pb or Bi, HSE06 without spin–orbit coupling missed the measured gap by 0.5 eV on average, and was usually too wide."}, "notes": ["HSE06's band edges were sought on its k-mesh, at points where the ground state's bands lie at or near their edges, and where its own levels pointed to a narrower gap. So a place that symmetry doesn't fix is usually taken from those bands, and is only rough.", "The change that spin–orbit coupling makes to the gap is from HSE06 made self-consistent with it.", "In our tests on 16 gaps under 4 eV, HSE06 with the coupling was 0.2 eV narrower than measured on average, and it can be 1 eV narrower in an ionic crystal.", "Coordinates of k are in the reciprocal axes of the conventional cell."], "caution": "The crystal's structure or ground state is in some doubt; see the notes after the results.", "structure": {"cell": {"a": 14.518, "b": 3.976, "c": 9.397, "beta": 95.62}, "sites": [["Bi", "4i", 0.1207, 0, 0.4892], ["Bi", "4i", 0.3171, 0, 0.8707], ["S", "4i", 0.135, 0, 0.9416], ["S", "4i", 0.2623, 0, 0.3412], ["S", "4i", 0.4606, 0, 0.6766]], "relaxed_in": "r²SCAN+rVV10", "starting_structure": "a guess, made by putting other elements into a known structure and scaling its cell"}, "values": {"band_gap_eV": 1.78, "gap_type": "indirect", "valence_top_at": "near k = (0, 0.31, 0)", "conduction_bottom_at": "near k = (0.53, 0, −0.42)", "least_direct_gap_eV": 1.84, "least_direct_gap_at": "near k = (0.4, 0, −0.4)", "band_gap_with_spin_orbit_eV": 1.22, "least_direct_gap_with_spin_orbit_eV": 1.28}, "measured": ["Measured on Bi2S3 (phase not stated): band gap 1.3 eV (direct, approximate).", "Measured on Bi2S3 (orthorhombic, Pnma): band gap 1.3 eV.", "Measured on Bi2S3 (Pnma): band gap 1.3 eV (298 K).", "Measured on Bi2S3 (Pnma): smallest direct gap 1.7 eV (electrodeposited film)."], "ground_state": {"method": "r²SCAN+rVV10", "program": "dft", "energy_above_hull_meV_per_atom": 60, "band_gap_eV": 1.44, "band_gap_with_spin_orbit_eV": 0.91, "magnetic_order": "none"}, "notes_on_the_results": {"notes": ["The remaining notes are on the crystal's structure and ground state.", "The crystal's relaxation moved far from the starting structure.", "The crystal lies 60 meV per atom above another structure of this formula, a measured one (COD 9003474) in space group Pnma."]}, "run_times": {"this_property": ["HSE06 single point with band energies, 2 runs (10 atoms): 18 s (25 k-points, bands at 4 k-points) and 29 s (60 k-points, bands at 9 k-points) on 16 vCPUs (AMD EPYC).", "HSE06+SOC single point with band energies (10 atoms, 25 k-points, bands at 4 k-points): 2.4 min on 16 vCPUs (AMD EPYC).", "Together these used 51 vCPU-minutes."]}}